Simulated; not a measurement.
{"step": "SiF3I* → SiF3* + I*", "face": "C49-TiSi₂(021)", "about": "Part of a network of reactions for the thermal atomic layer deposition of TiSi2 on itself. The slab was cut from the crystal at rev-vdW-DF2's lattice (a = 3.537, b = 13.585, c = 3.572 Å), and is 8.6 Å thick, with its lowest 56% of atoms held and Si outermost. In rev-vdW-DF2 it had the lowest surface energy, by only 0.1%, of 34 endings of 9 low-index faces that aren't polar, each in its smallest cell, at chemical potentials midway between those of the film's equilibria with its two neighbouring solids. In rev-vdW-DF2's tests of this slab with Cl, CO and an adatom, a finer k-mesh than the energies' moved an energy of adsorption by up to 0.010 eV (0.7%), a wider cell (where the site was the same) by 0.01 eV (0.8%), and more held layers by 0.04 eV (3.3%), where the percentages are of those energies' mean size. By rev-vdW-DF2's static energies this ending would take up more Si even at the film's Si-poor limit, so a lone fragment here binds to a face that would probably be partly covered. The solid TiSi2 of a cycle's reactions is the usual form, against which this one's static energy is -0.015 eV an atom in rev-vdW-DF2. The film is taken to be this form of the crystal, though it may grow in another, or be amorphous.", "method": "Plane-wave PAW DFT in our DFT code. rev-vdW-DF2 made the structures and vibrations, from starts that learned potentials proposed, and r²SCAN+rVV10, optB88-vdW and RPBE are single points on those structures. optB88-vdW is close kin to rev-vdW-DF2, so their agreement shows little, and RPBE has no dispersion, so it binds large fragments too weakly. A star marks what is adsorbed. Each fragment is alone in its cell on a clean face, where a film that grows is crowded and rough. Energies are electronic, with no zero-point energy unless they say so. The slab is Ti30Si60, with its lowest 50 atoms held, in a cell of 1.36 nm² by 27.5 Å, with a dipole correction. Its k-mesh is 2×2 shifted for structures and 3×3 for energies, which are extrapolated from a Gaussian smearing of 0.2 eV. Each energy had a search for lower electronic states. rev-vdW-DF2's also tested for a magnet, and the other methods have spin only where it found one. Wavenumbers are with the slab held still, so by the reduced mass the stretch of a bond to one of its atoms is too low, by up to about half where that atom is much the lighter. Reactants and products are each at their lowest found, and apart, from runs that aren't among those timed here. For a metal complex that any cycle doses, a whole silane, H2, O2, O3 and N2O, that is only among the forms in which it lands from the gas. Free molecules and solids were relaxed in rev-vdW-DF2 too, in cells and meshes of their own, and each method has one cutoff for them and the slab. Atoms count as bonded within 1.22 times the sum of their covalent radii plus 0.1 Å, and hollows of different stacking aren't told apart.", "search": "The learned potential PET-MAD began 18 scans and 40 guesses with the bonds half made, and refined the lowest, which it also tried at 24 other places. Another learned potential climbed from 32 copies of the lowest tops. DFT tried 3 of the lowest paths, and a lower one may exist. Moves between sites and conformers are taken to be faster than the step. One calculator jumped between all these structures, which is the likely cause of any warning on its trajectory's energy.", "known_errors": ["Against 15 barriers of small molecules on Ru, Rh, Ir and NiAl, derived from measurements (three are those of functionals that match molecular beams, one of them RPBE), the mean absolute error was 0.41 eV (46% of the mean size) in rev-vdW-DF2, 0.50 (55%) in r²SCAN+rVV10, 0.35 (39%) in optB88-vdW and 0.16 (18%) in RPBE. On average rev-vdW-DF2 put the 7 from the gas 0.56 eV (77%) too low, the 5 splittings on the surface 0.29 eV (31%) too low and the 3 recombinations 0.28 eV (22%) too high. In rev-vdW-DF2, 29 differences between them of over 0.2 eV (0.87 on average) were 58% off, and 86% had the right sign. So rev-vdW-DF2 missed our pass mark (0.2 eV and 25%, with differences under 50% off and 85% right in sign). RPBE met it. Trends between faces are barely tested. No measured case had a halogen, a precursor or a large ligand, or was on Mo or a silicide.", "A random 162 steps were searched again on PET-MAD alone, about three times as hard and from another seed. In rev-vdW-DF2 its top was over 0.1 eV lower (about 14% of a typical barrier) in 24, and that much higher in 11. Only 10 of the lower ones were converged saddles that lead to the products, and those were at most 0.5 eV lower.", "As a test of the program alone, VASP made r²SCAN+rVV10 single points on the same structures for 1099 steps of smaller fragments without spin. Its barriers differed from our DFT code's by a mean 0.004 eV (0.6% of their mean size), and by at most 0.03."], "outcome": "The top is a saddle that was converged on DFT's forces, with a negative curvature along its mode. DFT relaxations from its two sides gave the structures before and after it. Those could stop at 0.05 eV/Å, so either may be a shelf and no true minimum.", "top_above_the_reactants_eV": {"rev-vdW-DF2": 0.28, "r²SCAN+rVV10": 0.31, "optB88-vdW": 0.3, "RPBE": 0.61, "range": "0.33 eV, 88% of their mean size (0.03 eV without RPBE)"}, "top_above_the_free_molecule_eV": {"rev-vdW-DF2": -0.02, "r²SCAN+rVV10": -0.02, "optB88-vdW": -0.1, "RPBE": 0.75, "range": "0.85 eV, 382% of their mean size (0.08 eV without RPBE)", "signs": "differ, but only by RPBE's"}, "reaction_energy_eV": {"rev-vdW-DF2": -1.42, "r²SCAN+rVV10": -1.54, "optB88-vdW": -1.34, "RPBE": -0.94, "range": "0.60 eV, 46% of their mean size (0.20 eV without RPBE)", "signs": "agree"}, "rates": {"about": "By transition-state theory, at kT/h over the highest in free energy of the top and the two sides, with no tunnelling, diffusion or count of equivalent paths. Where two fragments meet, a constant is per site, and is to be multiplied by both coverages. The adsorbate's atoms vibrate harmonically on a rigid slab, with imaginary modes and those under 50 cm⁻¹ raised to that, which understates the entropy of what is loosely bound.", "°C": [200, 300, 400], "forward": {"rev-vdW-DF2_zero_point_change_to_the_top_eV": -0.02, "rev-vdW-DF2_prefactor_over_the_top_at_300_°C_per_s": "1.5e+12", "log10_rate_constant_per_s": {"rev-vdW-DF2": [9.4, 9.9, 10.2], "r²SCAN+rVV10": [9.0, 9.6, 10.0], "optB88-vdW": [9.2, 9.7, 10.1], "RPBE": [5.9, 7.0, 7.8], "range": [3.5, 2.9, 2.4], "range_without_RPBE": [0.4, 0.3, 0.2]}}, "backward": {"rev-vdW-DF2_zero_point_change_to_the_top_eV": -0.01, "rev-vdW-DF2_prefactor_over_the_top_at_300_°C_per_s": "2.1e+12", "log10_rate_constant_per_s": {"rev-vdW-DF2": [-5.7, -2.6, -0.3], "r²SCAN+rVV10": [-7.4, -3.9, -1.5], "optB88-vdW": [-5.1, -2.0, 0.1], "RPBE": [-4.1, -1.2, 0.8], "range": [3.3, 2.7, 2.3], "range_without_RPBE": [2.3, 1.9, 1.6]}}, "from_the_gas": {"about": "Of an ideal gas that is trapped at every collision, and then either leaves or takes this step, on 15 sites a nm².", "collisions_per_site_and_s_at_10_Pa": [5500.0, 5000.0, 4600.0], "log10_chance_per_collision": {"rev-vdW-DF2": [-4.2, -4.1, -3.9], "r²SCAN+rVV10": [-4.2, -4.1, -3.9], "optB88-vdW": [-3.3, -3.3, -3.3], "RPBE": [-12.4, -10.8, -9.7], "range": [9.1, 7.5, 6.4], "range_without_RPBE": [0.9, 0.8, 0.6]}}}, "in_rev-vdW-DF2": {"apart": {"SiF3I*": "no bond to the slab", "SiF3*": "Si to 1 Si", "I*": "I to 1 Si and 1 Ti"}, "along_the_path": {"before": {"eV_against_the_top_on_the_structures_mesh": -0.27, "parting_Si2–I5_Å": 2.41, "bonded": "no bond to the slab"}, "top": {"eV_against_the_top_on_the_structures_mesh": 0.0, "parting_Si2–I5_Å": 2.5, "bonded": "Si to 1 Si"}, "after": {"eV_against_the_top_on_the_structures_mesh": -1.07, "parting_Si2–I5_Å": 4.97, "bonded": "Si to 1 Si; I to 1 Si"}}, "at_the_top": {"bonds_to_the_slab_Å": {"Si2–Si(s)": [2.9]}, "own_bonds_Å": {"F1–Si2": 1.6, "Si2–F3": 1.62, "Si2–F4": 1.6, "Si2–I5": 2.5}, "bader_charge_e": -0.22, "bader_charges_e": {"F1": -0.84, "Si2": 2.79, "F3": -0.89, "F4": -0.86, "I5": -0.41}, "work_function_eV": {"clean": 4.95, "with_it": 5.26}, "largest_move_of_a_slab_atom_Å": 0.1, "wavenumbers_cm-1": "87i 17 23 38 53 75 134 165 204 249 343 415 736 838 886", "structure_Å": "F1 0.00 0.00 4.01; Si2 -0.26 -0.38 2.48; F3 0.47 0.89 1.79; F4 0.57 -1.74 2.35; I5 -2.74 -0.61 2.67; Si(s) -0.80 -0.94 -0.31"}}, "notes": ["SiF3I* is taken as it lands from the gas, with no full bond from its Si to the slab. A form with one may be much lower, and may be the one in which it lands on another face.", "In RPBE the reactant lies above the free molecule at this structure, so that method's rates here mean little."], "run_times": ["a search for a fragment's poses with the learned potential PET-MAD (95 atoms): 518 s on 16 vCPUs (AMD EPYC).", "a search for a step's saddles with the learned potential PET-MAD (95 atoms): 1,389 s on 16 vCPUs (AMD EPYC).", "rev-vdW-DF2 search for a saddle and its ends in our DFT code, with the learned potential PET-MAD choosing the steps, 2 runs (95 atoms): 787 to 1,037 s each on 16 vCPUs (AMD EPYC, Intel Xeon).", "rev-vdW-DF2 relaxation of a slab in our DFT code (90 atoms): 52 s on 16 vCPUs (Intel Xeon).", "rev-vdW-DF2 single point on a slab in our DFT code, with a search for lower electronic states, 3 runs (90 to 95 atoms): 22 to 768 s each on 16 vCPUs (AMD EPYC).", "r²SCAN+rVV10 single point on a slab in our DFT code, with a search for lower electronic states, 2 runs (90 to 95 atoms): 124 to 210 s each on 16 vCPUs (AMD EPYC).", "optB88-vdW single point on a slab in our DFT code, with a search for lower electronic states, 2 runs (90 to 95 atoms): 60 to 68 s each on 16 vCPUs (AMD EPYC, Intel Xeon).", "RPBE single point on a slab in our DFT code, with a search for lower electronic states, 2 runs (90 to 95 atoms): 38 to 133 s each on 16 vCPUs (AMD EPYC, Intel Xeon).", "searches for saddles and their ends with a learned potential, and not DFT (95 atoms): 14 s on one shared H100.", "rev-vdW-DF2 force constants of an adsorbate by finite differences in our DFT code (95 atoms): 836 s on 16 vCPUs (AMD EPYC)."]}